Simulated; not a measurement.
{"formula": "RbTl2PaCl8", "space_group": "P2/m", "property": "effective masses", "method": {"name": "r²SCAN+rVV10 without spin–orbit coupling or phonons, as the bare bands' conductivity masses, averaged over each edge's carriers at 300 K", "program": "The DFT code and BoltzTraP2 26.3.1"}, "notes": ["A carrier's mass is the harmonic mean over directions.", "The distance to the next band is the least at one k-point, among the states within 0.1 eV of the edge.", "A density-of-states mass gives the effective density of states at 300 K, and can lie under the conductivity mass where a band isn't parabolic.", "Values are capped at 50 mₑ. A heavier mass is only rough, and the interpolation's noise can make it far too light.", "In reality an actinide's 5f bands are much changed by spin–orbit coupling and by correlation, which are left out, so the figures for any edge that is made of them are only a rough guide.", "Coordinates of k are in the reciprocal axes of the conventional cell.", "The remaining notes are on the crystal's structure and ground state.", "Few compounds of Pa have been made, so a missing competing phase is likelier than usual.", "Where empty 5f levels set the gap, that in r²SCAN+rVV10 can be far narrower than a hybrid functional's, and we haven't tested it against measurement.", "With spin–orbit coupling a gap in r²SCAN+rVV10 is usually too narrow, so it needn't be nearer the real one than the gap without."], "caution": "Some of these results are doubtful; see the notes after them.", "values": {"electron_mass_mₑ": "over 50", "electron_masses_by_direction_mₑ": {"along a": "over 50", "normal to the ab plane": "over 50", "along b": "over 50"}, "electron_density_of_states_mass_mₑ": 23, "effective_density_of_conduction_states_at_300_K_per_cm3": 2.7e+21, "conduction_bottom_at": "zone-boundary point k = (0.5, 0, −0.5)", "distance_to_the_next_conduction_band_eV": 0.2, "hole_mass_mₑ": 7.3, "hole_masses_by_direction_mₑ": {"at 4° from c": 3.4, "along b": 13, "at 4° from the normal to the bc plane": 26}, "hole_density_of_states_mass_mₑ": 9.8, "effective_density_of_valence_states_at_300_K_per_cm3": 7.7e+20, "valence_top_at": "near k = (0.25, 0, −0.38)", "distance_to_the_next_valence_band_eV": 0.21}, "structure": {"cell": {"a": 5.78, "b": 9.752, "c": 7.321, "beta": 105.94}, "sites": [["Rb", "1a", 0, 0, 0], ["Tl", "2l", 0.5, 0.223, 0.5], ["Pa", "1b", 0, 0.5, 0], ["Cl", "2m", 0.5686, 0, 0.2595], ["Cl", "2n", 0.428, 0.5, 0.2106], ["Cl", "4o", 0.069, 0.3071, 0.7808]], "relaxed_in": "r²SCAN+rVV10", "starting_structure": "a calculated one from the Alexandria database"}, "ground_state": {"method": "r²SCAN+rVV10", "program": "dft", "energy_above_hull_meV_per_atom": 74, "magnetic_order": "none"}, "notes_on_the_results": {"notes": ["Electrons, whose edge lies at the zone-boundary point k = (0.5, 0, −0.5): 63 mₑ along a, 2700 normal to the ab plane and 33000 along b, with a harmonic mean of 190. Their density-of-states mass, with all bands and valleys, is 22.7 mₑ. At the edge's own wavevector, the next band lies 0.30 eV higher. Among the states within 0.1 eV of the edge, that vertical distance falls to about 0.20 eV.", "The valence band comes within 0.02 eV of its top at the zone-boundary point k = (0.5, 0, −0.5) too.", "The remaining notes are on the crystal's structure and ground state.", "The crystal's relaxation moved far from the starting structure.", "The crystal's strongest bonds, judged by their lengths, formed layers before its relaxation, and now form a three-dimensional network."], "on_the_method": {"known_error": "We have no test on bands as narrow as its electrons' and holes', whose masses depend strongly on the functional, and whose real carriers often hop as small polarons."}}, "run_times": {"this_property": ["r²SCAN+rVV10 single point with band energies, 4 runs (12 atoms, 24 k-points): from 11 s (bands at 52 k-points) to 50 s (bands at 288 k-points) on 16 vCPUs (Intel Xeon), summing to 2.0 min.", "r²SCAN+rVV10 single point with band energies (12 atoms, 24 k-points, bands at 1 k-point): 11 s on 4 vCPUs (Intel Xeon).", "BoltzTraP2, band interpolation and Boltzmann transport (12 atoms, 6 bands, 304 irreducible k-points): 3 s on 4 vCPUs (Intel Xeon).", "Together these used 33 vCPU-minutes."]}}